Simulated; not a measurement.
{"material": "amorphous SiO₂/largely crystalline HfO₂ with an oxide layer of 75% Ga and 25% W", "family": "dipole layers between amorphous silica and largely crystalline hafnia", "design": {"dopant": "W", "codopant": "Ga", "share": 75}, "added_cations_1e14_per_cm2": {"Ga": 5.44, "W": 1.81}, "method": "Learned potentials made this structure. NEP89 quenched the two films, and PET-MAD relaxed them, and then, with every mass set to 25 u, melted the middle of the stack at 5000 K, held it at 3200 K for 4.5 ps, cooled it to 1400 K in 9 ps and then to 100 K, and relaxed it. r²SCAN at 500 eV (PAW, Γ point, dipole correction) then relaxed it for up to 12 steps, towards 0.12 eV/Å. Atoms tagged 0 stayed where the potentials put them, and those tagged 2 moved as one body. The undoped stacks' and crystalline oxides' values were calculated beforehand in the DFT code, with the same PAW files. A threshold shift is the vacuum step of a blank, which is the same stack with a layer of HfO₂, less this stack's.", "check_against_measurements": "This method missed its check: for six elements, differences between mean shifts were 0.32 V off, where 0.25 was allowed and predicting no change gives 0.44. That supports a large change's direction, and not its size. The other quantities are unchecked. No measured shift was compared for Ga. No measured shift was compared for W.", "limits": "There is no silicon channel, gate metal or fixed charge, and the layer was put at the interface by hand. The potentials have no explicit long-range electrostatics. PET-MAD's energies favour large dipoles more than r²SCAN's do, so it probably exaggerates differences between layers. The slab's free faces can set its gap. The melt's height is fixed by an assumed volume for each oxide, which the added thickness mostly repeats.", "note": "This is one small glass. Its step scatters from glass to glass by 0.6 to 1.2 V, depending on the layer, so only the mean of many is a prediction. A state's shares are as the DFT code divides it among the atoms, and another division would give other shares.", "zero_of_the_shifts": "The blank only adds HfO₂ to HfO₂, which should shift nothing, yet its vacuum step lies 0.26 ± 0.05 V from that of the stack with no layer, for an unknown cause. So the zero of these shifts is unsure by about that much, and those from the blank were mostly more negative than the measured ones.", "threshold_shift_of_all_cells_V": {"mean": 0.185, "standard_error": 0.071, "cells": 127, "mean_from_the_stack_with_no_layer": 0.453}, "r2SCAN": {"vacuum_step_hafnia_less_silica_eV": -0.928, "slab_gap_eV": 3.745, "highest_filled_state_shares": {"O": 0.96, "Si": 0.0, "Hf": 0.04, "Ga": 0.0, "W": 0.0}, "lowest_empty_state_shares": {"O": 0.4, "Si": 0.0, "Hf": 0.07, "Ga": 0.02, "W": 0.51}, "threshold_shift_V": -0.338, "largest_force_left_eV_per_angstrom": 0.113, "dopants": {"Ga": {"effective_coordination_number": 3.88, "oxygen_bond_angstrom": 1.848, "share_of_its_oxygens_on_Si": 0.52, "share_of_its_oxygens_on_Hf": 0.38}, "W": {"effective_coordination_number": 4.3, "oxygen_bond_angstrom": 1.813, "share_of_its_oxygens_on_Si": 0.0, "share_of_its_oxygens_on_Hf": 0.67}}, "Si_O_Si_bridges": 41, "oxygens_on_one_Si": 14, "O_O_bonds": 0}, "structure_from_the_learned_potentials": {"cell_angstrom": [10.5, 10.5, 29.0], "elements": "O O Si O O O O O O Si Si O Si Si Si O O O Si O O O Si O O O Si Si O O Si O O O Si O Si O O Si O O O O O Si O Si O Si Si O O Si Si Si O O O O O Si O O O O Si Si O O O O Hf O O Hf Hf O O Hf O O O Hf O O O O O O O O O Hf O O O Hf Hf O O Hf O Hf O O Hf O Hf O Hf O O O Hf O Hf Hf O O O O O Hf Hf O Hf Hf Hf Hf O O O O O O Hf O O O O Hf O O O Ga O O O O Ga O O Ga O O Ga W O O O O Ga O O W Ga", "tags": "01111011100000101111101111100001011011100010001001100011011011101101010121122121111122211211222211222111122221212111122222112112111111221122222211111111111111111111111", "positions_angstrom": [[4.499, 5.243, 7.997], [1.914, 2.936, 9.806], [6.995, 4.83, 11.226], [6.464, 7.145, 12.581], [3.392, 6.516, 9.892], [5.368, 9.921, 7.827], [4.247, 2.697, 14.076], [0.031, 10.236, 10.312], [6.312, 4.642, 12.772], [0.792, 3.009, 8.648], [7.914, 2.068, 6.373], [8.447, 5.785, 8.507], [2.76, 0.124, 5.633], [0.438, 2.083, 5.863], [8.438, 6.816, 9.783], [2.792, 8.955, 5.22], [1.426, 6.377, 13.313], [9.809, 7.684, 9.662], [9.044, 3.79, 14.77], [10.17, 2.573, 15.005], [1.707, 8.196, 10.858], [0.823, 3.657, 5.478], [6.209, 8.179, 11.344], [6.049, 1.171, 9.827], [9.995, 8.234, 12.116], [8.396, 1.03, 10.998], [2.81, 3.242, 11.11], [3.788, 9.513, 8.02], [1.086, 4.467, 7.929], [6.609, 2.054, 5.368], [2.963, 7.455, 6.05], [7.158, 7.822, 10.042], [4.731, 3.863, 5.743], [7.284, 3.358, 10.699], [4.441, 5.319, 9.609], [4.02, 1.155, 5.214], [2.596, 5.292, 13.553], [7.728, 2.864, 14.65], [6.678, 9.622, 11.814], [8.201, 5.135, 7.05], [9.337, 1.757, 5.62], [6.716, 5.608, 6.481], [0.212, 1.805, 11.992], [8.079, 3.522, 7.077], [2.84, 0.066, 7.252], [6.01, 0.874, 8.243], [5.918, 5.577, 10.262], [5.057, 2.26, 5.901], [9.622, 5.495, 6.279], [9.961, 1.243, 10.677], [6.992, 1.792, 11.001], [3.342, 8.028, 7.527], [1.396, 0.926, 5.173], [5.08, 5.308, 6.468], [3.248, 8.055, 10.421], [5.713, 6.063, 13.494], [7.493, 1.018, 7.564], [4.58, 8.162, 11.336], [4.109, 5.956, 13.387], [1.676, 6.366, 6.067], [4.083, 3.955, 10.397], [3.401, 1.481, 13.405], [10.022, 2.426, 9.533], [4.261, 6.503, 5.67], [3.448, 9.427, 9.566], [0.749, 4.372, 17.769], [0.707, 5.04, 6.417], [0.146, 8.653, 10.721], [0.707, 1.94, 7.445], [2.337, 4.218, 12.326], [5.08, 1.998, 7.514], [6.285, 1.764, 12.487], [9.075, 4.78, 22.288], [5.428, 10.38, 20.25], [9.767, 2.438, 19.153], [3.823, 2.193, 23.394], [7.323, 2.194, 23.396], [2.078, 9.68, 16.25], [5.572, 6.142, 23.769], [9.988, 6.703, 13.372], [0.233, 9.367, 18.572], [9.178, 4.321, 16.325], [3.381, 7.734, 19.032], [5.203, 8.858, 18.71], [0.319, 8.916, 22.012], [9.076, 3.337, 23.818], [3.823, 8.915, 22.009], [1.564, 6.991, 17.305], [8.875, 0.211, 16.647], [3.827, 6.194, 21.81], [4.083, 4.761, 17.918], [4.14, 0.066, 13.541], [7.317, 8.914, 22.011], [9.068, 10.028, 22.295], [7.321, 6.195, 21.81], [9.069, 0.894, 23.768], [2.172, 5.008, 20.177], [7.5, 6.143, 19.728], [5.571, 10.032, 22.298], [7.328, 3.665, 22.002], [2.072, 3.335, 23.812], [8.766, 9.05, 18.34], [5.313, 2.256, 19.286], [3.61, 1.209, 19.67], [9.135, 4.87, 20.164], [0.324, 6.196, 21.809], [5.576, 4.782, 22.287], [5.572, 0.897, 23.775], [0.32, 7.439, 23.398], [8.941, 0.064, 19.98], [3.822, 7.44, 23.398], [3.208, 2.203, 16.996], [9.067, 8.583, 23.823], [5.74, 4.786, 20.062], [9.403, 2.217, 17.1], [8.217, 7.928, 19.776], [5.954, 3.806, 17.998], [0.322, 2.192, 23.392], [2.071, 6.14, 23.765], [3.826, 3.664, 22.0], [2.071, 0.893, 23.765], [0.319, 0.945, 21.809], [6.341, 6.057, 14.945], [7.037, 1.049, 19.618], [7.318, 7.439, 23.399], [1.844, 2.295, 19.81], [0.393, 0.746, 19.577], [2.071, 10.027, 22.293], [3.968, 5.921, 19.608], [0.488, 3.971, 19.701], [9.513, 6.698, 18.049], [6.941, 10.032, 18.349], [2.092, 10.214, 20.135], [0.648, 1.286, 17.465], [3.829, 0.945, 21.811], [2.071, 8.583, 23.821], [2.095, 8.91, 18.016], [6.978, 5.589, 17.789], [7.319, 0.945, 21.812], [0.324, 3.665, 21.998], [5.568, 8.586, 23.827], [2.075, 4.779, 22.287], [9.072, 6.142, 23.767], [5.574, 3.339, 23.813], [5.499, 3.632, 16.043], [5.856, 0.041, 13.08], [10.25, 6.623, 15.372], [5.363, 8.028, 16.976], [3.732, 10.266, 18.256], [9.736, 10.43, 14.156], [6.016, 3.103, 14.185], [2.009, 1.348, 14.325], [8.349, 5.774, 11.099], [0.249, 1.396, 13.708], [6.867, 10.291, 14.637], [8.563, 8.092, 14.157], [2.12, 0.974, 16.273], [0.156, 5.954, 16.973], [7.517, 2.379, 18.023], [2.492, 4.704, 15.075], [9.274, 4.821, 13.582], [5.681, 7.235, 19.772], [6.667, 6.923, 16.477], [8.058, 8.285, 16.554], [3.126, 1.827, 11.842], [8.432, 9.603, 15.096], [3.602, 3.799, 16.213]]}, "structure_after_r2SCAN": {"cell_angstrom": [10.5, 10.5, 29.0], "elements": "O O Si O O O O O O Si Si O Si Si Si O O O Si O O O Si O O O Si Si O O Si O O O Si O Si O O Si O O O O O Si O Si O Si Si O O Si Si Si O O O O O Si O O O O Si Si O O O O Hf O O Hf Hf O O Hf O O O Hf O O O O O O O O O Hf O O O Hf Hf O O Hf O Hf O O Hf O Hf O Hf O O O Hf O Hf Hf O O O O O Hf Hf O Hf Hf Hf Hf O O O O O O Hf O O O O Hf O O O Ga O O O O Ga O O Ga O O Ga W O O O O Ga O O W Ga", "tags": "01111011100000101111101111100001011011100010001001100011011011101101010121122121111122211211222211222111122221212111122222112112111111221122222211111111111111111111111", "positions_angstrom": [[4.499, 5.243, 7.997], [1.931, 2.905, 9.782], [7.029, 4.842, 11.192], [6.472, 7.153, 12.52], [3.407, 6.509, 9.9], [5.368, 9.921, 7.827], [4.3, 2.724, 14.009], [0.046, 10.257, 10.231], [6.359, 4.656, 12.732], [0.792, 3.009, 8.648], [7.914, 2.068, 6.373], [8.447, 5.785, 8.507], [2.76, 0.124, 5.633], [0.438, 2.083, 5.863], [8.434, 6.843, 9.751], [2.792, 8.955, 5.22], [1.457, 6.372, 13.185], [9.794, 7.718, 9.607], [9.116, 3.809, 14.677], [10.228, 2.582, 14.914], [1.699, 8.195, 10.785], [0.823, 3.657, 5.478], [6.208, 8.198, 11.303], [6.061, 1.19, 9.82], [10.018, 8.276, 12.061], [8.42, 1.038, 10.976], [2.836, 3.212, 11.08], [3.788, 9.513, 8.02], [1.086, 4.467, 7.929], [6.609, 2.054, 5.368], [2.963, 7.455, 6.05], [7.14, 7.83, 9.99], [4.731, 3.863, 5.743], [7.334, 3.376, 10.657], [4.455, 5.314, 9.605], [4.02, 1.155, 5.214], [2.618, 5.289, 13.482], [7.79, 2.9, 14.6], [6.696, 9.634, 11.762], [8.201, 5.135, 7.05], [9.337, 1.757, 5.62], [6.716, 5.608, 6.481], [0.26, 1.798, 11.94], [8.079, 3.522, 7.077], [2.84, 0.066, 7.252], [6.01, 0.874, 8.243], [5.938, 5.571, 10.235], [5.057, 2.26, 5.901], [9.622, 5.495, 6.279], [9.979, 1.252, 10.642], [7.026, 1.816, 10.973], [3.342, 8.028, 7.527], [1.396, 0.926, 5.173], [5.08, 5.308, 6.468], [3.25, 8.055, 10.403], [5.732, 6.071, 13.436], [7.493, 1.018, 7.564], [4.58, 8.178, 11.319], [4.134, 5.934, 13.304], [1.676, 6.366, 6.067], [4.1, 3.941, 10.371], [3.47, 1.488, 13.365], [10.015, 2.459, 9.522], [4.261, 6.503, 5.67], [3.455, 9.439, 9.564], [0.834, 4.419, 17.674], [0.707, 5.04, 6.417], [0.149, 8.679, 10.656], [0.707, 1.94, 7.445], [2.354, 4.178, 12.296], [5.08, 1.998, 7.514], [6.334, 1.785, 12.458], [9.156, 4.858, 22.183], [5.495, 10.446, 20.14], [9.849, 2.483, 19.056], [3.904, 2.272, 23.288], [7.404, 2.272, 23.29], [2.144, 9.707, 16.145], [5.653, 6.221, 23.663], [10.023, 6.715, 13.286], [0.32, 9.415, 18.488], [9.286, 4.375, 16.215], [3.464, 7.78, 18.918], [5.284, 8.918, 18.592], [0.4, 8.995, 21.907], [9.157, 3.416, 23.712], [3.904, 8.994, 21.904], [1.632, 7.041, 17.196], [8.968, 0.249, 16.569], [3.908, 6.272, 21.704], [4.156, 4.822, 17.823], [4.208, 0.076, 13.531], [7.398, 8.993, 21.905], [9.149, 10.107, 22.19], [7.402, 6.274, 21.704], [9.15, 0.972, 23.662], [2.25, 5.071, 20.074], [7.584, 6.197, 19.626], [5.652, 10.11, 22.193], [7.408, 3.744, 21.896], [2.153, 3.414, 23.706], [8.856, 9.102, 18.264], [5.395, 2.309, 19.184], [3.694, 1.262, 19.558], [9.211, 4.923, 20.066], [0.404, 6.275, 21.703], [5.657, 4.86, 22.181], [5.653, 0.976, 23.669], [0.401, 7.517, 23.293], [9.018, 0.125, 19.879], [3.902, 7.518, 23.293], [3.297, 2.25, 16.93], [9.148, 8.662, 23.717], [5.822, 4.843, 19.953], [9.482, 2.245, 16.999], [8.301, 7.977, 19.683], [6.026, 3.853, 17.906], [0.402, 2.271, 23.286], [2.152, 6.218, 23.659], [3.906, 3.742, 21.894], [2.152, 0.972, 23.66], [0.4, 1.024, 21.703], [6.365, 6.088, 14.88], [7.118, 1.105, 19.508], [7.399, 7.518, 23.294], [1.926, 2.348, 19.729], [0.476, 0.8, 19.485], [2.152, 10.106, 22.188], [4.043, 5.983, 19.509], [0.575, 4.017, 19.602], [9.602, 6.725, 17.954], [7.027, 10.084, 18.258], [2.187, 10.27, 20.025], [0.744, 1.337, 17.376], [3.91, 1.024, 21.705], [2.152, 8.661, 23.715], [2.17, 8.952, 17.915], [7.064, 5.634, 17.688], [7.4, 1.024, 21.706], [0.404, 3.744, 21.892], [5.649, 8.665, 23.722], [2.156, 4.858, 22.181], [9.153, 6.22, 23.661], [5.655, 3.418, 23.708], [5.553, 3.678, 15.959], [5.916, 0.057, 13.051], [10.326, 6.689, 15.266], [5.453, 8.1, 16.855], [3.807, 10.32, 18.135], [9.85, 10.398, 14.093], [6.072, 3.12, 14.142], [2.079, 1.37, 14.271], [8.369, 5.811, 11.072], [0.327, 1.381, 13.653], [6.959, 10.357, 14.583], [8.56, 8.11, 14.067], [2.225, 1.001, 16.212], [0.237, 5.989, 16.864], [7.602, 2.446, 17.925], [2.515, 4.741, 15.018], [9.334, 4.827, 13.477], [5.764, 7.292, 19.645], [6.746, 6.968, 16.391], [8.151, 8.316, 16.486], [3.185, 1.798, 11.794], [8.509, 9.615, 15.02], [3.655, 3.854, 16.148]]}, "run_times": ["melt and quench of 2 cells with the learned potential PET-MAD, 64 runs (167 atoms): 2,090 to 6,713 s each on 4 vCPUs (AMD EPYC, Intel Xeon).", "r²SCAN relaxation, 127 runs (167 atoms): 114 to 1,337 s each on 16 vCPUs (AMD EPYC, Intel Xeon).", "HSE06 single point, 4 runs (167 atoms): 432 to 1,443 s each on 16 vCPUs (AMD EPYC, Intel Xeon)."]}